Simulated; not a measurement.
{"formula": "Ca2Au5Ga2", "space_group": "P4/mmm", "property": "Bader charges", "method": {"name": "r²SCAN, with Bader's analysis of the density", "program": "our DFT code", "known_error": "In our tests on over 100 crystals, our DFT code's and VASP's mean charges of an element differed by 0.01 e in the median, and by about 0.3 e at most, in perchlorates, where our DFT code's match a calculation with all the electrons."}, "notes": ["Sites are numbered by element in the order of the structure's list, and are given only where an element's atoms differ by 0.05 e or more.", "A Bader charge is not an oxidation state: in a salt it's usually smaller, and in an alloy it also counts how the atoms share the space.", "Our own script averages the atoms' charges, and gives any maximum of the density on a bond between two like atoms of a non-metal or metalloid to those atoms.", "Electrons between the atoms, as in an electride, count as an atom's unless the density has a maximum there.", "The values leave out spin–orbit coupling."], "values": {"mean_charges_e": {"Ca": 1.46, "Au": -0.7, "Ga": 0.29}, "charges_of_unlike_sites_e": {"Ca1": 1.43, "Ca2": 1.49, "Au1": -0.54, "Au2": -0.74}, "mean_basin_volumes_Å3": {"Ca": 13.3, "Au": 24.1, "Ga": 16.7}}, "structure": {"cell": {"a": 4.468, "c": 9.04}, "sites": [["Ca", "1a", 0, 0, 0], ["Ca", "1b", 0, 0, 0.5], ["Au", "1c", 0.5, 0.5, 0], ["Au", "4i", 0, 0.5, 0.2257], ["Ga", "2h", 0.5, 0.5, 0.3624]], "relaxed_in": "r²SCAN", "starting_structure": "a calculated one from the Alexandria database"}, "ground_state": {"method": "r²SCAN", "program": "our DFT code", "energy_above_hull_meV_per_atom": 60, "magnetic_order": "none"}, "run_times": {"this_property": ["Our DFT code, r²SCAN single point with Bader charges (9 atoms, 486 k-points): 22 s on 4 vCPUs (AMD EPYC)."]}}